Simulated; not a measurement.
{"step": "W(CH3)Br* → W(CH3)* + Br*", "face": "W(110)", "about": "Part of a network of reactions for the thermal atomic layer deposition of W on itself. The slab was cut from the crystal at rev-vdW-DF2's lattice (a = 3.172 Å), and is 6.7 Å thick, with its lowest 50% of atoms held. In rev-vdW-DF2's tests of this slab with Cl, CO and an adatom, a finer k-mesh than the energies' moved an energy of adsorption by up to 0.04 eV (2.1%), a wider cell (where the site was the same) by 0.010 eV (0.5%), and more held layers by 0.02 eV (0.8%), where the percentages are of those energies' mean size.", "method": "Plane-wave PAW DFT in our DFT code. rev-vdW-DF2 made the structures and vibrations, from starts that learned potentials proposed, and r²SCAN+rVV10, optB88-vdW and RPBE are single points on those structures. optB88-vdW is close kin to rev-vdW-DF2, so their agreement shows little, and RPBE has no dispersion, so it binds large fragments too weakly. A star marks what is adsorbed. Each fragment is alone in its cell on a clean face, where a film that grows is crowded and rough. Energies are electronic, with no zero-point energy unless they say so. The slab is W64, with its lowest 32 atoms held, in a cell of 1.14 nm² by 25 Å, with a dipole correction. Its k-mesh is 3×3 for structures and 3×3 for energies, which are extrapolated from a Gaussian smearing of 0.2 eV. Each energy had a search for lower electronic states. rev-vdW-DF2's also tested for a magnet, and the other methods have spin only where it found one. Wavenumbers are with the slab held still, so by the reduced mass the stretch of a bond to one of its atoms is too low, by up to about half where that atom is much the lighter. Reactants and products are each at their lowest found, and apart, from runs that aren't among those timed here. Atoms count as bonded within 1.22 times the sum of their covalent radii plus 0.1 Å, and hollows of different stacking aren't told apart.", "search": "The learned potential PET-MAD began 18 scans and 40 guesses with the bonds half made, and refined the lowest, which it also tried at 24 other places. Another learned potential climbed from 32 copies of the lowest tops. DFT tried 4 of the lowest paths, and a lower one may exist. Moves between sites and conformers are taken to be faster than the step. One calculator jumped between all these structures, which is the likely cause of any warning on its trajectory's energy.", "known_errors": ["Against 15 barriers of small molecules on Ru, Rh, Ir and NiAl, derived from measurements (three are those of functionals that match molecular beams, one of them RPBE), the mean absolute error was 0.41 eV (46% of the mean size) in rev-vdW-DF2, 0.50 (55%) in r²SCAN+rVV10, 0.35 (39%) in optB88-vdW and 0.16 (18%) in RPBE. On average rev-vdW-DF2 put the 7 from the gas 0.56 eV (77%) too low, the 5 splittings on the surface 0.29 eV (31%) too low and the 3 recombinations 0.28 eV (22%) too high. In rev-vdW-DF2, 29 differences between them of over 0.2 eV (0.87 on average) were 58% off, and 86% had the right sign. So rev-vdW-DF2 missed our pass mark (0.2 eV and 25%, with differences under 50% off and 85% right in sign). RPBE met it. Trends between faces are barely tested. No measured case had a halogen, a precursor or a large ligand, or was on Mo or a silicide.", "In all 26 whole reactions that were checked against tabulated enthalpies (of metal halides, carbonyls and RuO₄), all four methods put the way from the gaseous precursor to the film too far uphill, by a mean 1.6 to 1.9 eV a molecule (47% to 57% of the mean size). Their spread doesn't show this error, and how it's shared among the steps is unknown.", "A random 162 steps were searched again on PET-MAD alone, about three times as hard and from another seed. In rev-vdW-DF2 its top was over 0.1 eV lower (about 14% of a typical barrier) in 24, and that much higher in 11. Only 10 of the lower ones were converged saddles that lead to the products, and those were at most 0.5 eV lower.", "As a test of the program alone, VASP made r²SCAN+rVV10 single points on the same structures for 1099 steps of smaller fragments without spin. Its barriers differed from our DFT code's by a mean 0.004 eV (0.6% of their mean size), and by at most 0.03."], "outcome": "The top is a saddle that was converged on DFT's forces, with a negative curvature along its mode. DFT relaxations from its two sides gave the structures before and after it. Those could stop at 0.05 eV/Å, so either may be a shelf and no true minimum.", "top_above_the_reactants_eV": {"rev-vdW-DF2": 0.47, "r²SCAN+rVV10": 0.5, "optB88-vdW": 0.5, "RPBE": 0.56, "range": "0.09 eV, 18% of their mean size (0.03 eV without RPBE)"}, "reaction_energy_eV": {"rev-vdW-DF2": 0.35, "r²SCAN+rVV10": 0.29, "optB88-vdW": 0.33, "RPBE": 0.16, "range": "0.19 eV, 67% of their mean size (0.06 eV without RPBE)", "signs": "agree"}, "rates": {"about": "By transition-state theory, at kT/h over the highest in free energy of the top and the two sides, with no tunnelling, diffusion or count of equivalent paths. Where two fragments meet, a constant is per site, and is to be multiplied by both coverages. The adsorbate's atoms vibrate harmonically on a rigid slab, with imaginary modes and those under 50 cm⁻¹ raised to that, which understates the entropy of what is loosely bound.", "°C": [200, 300, 400], "forward": {"rev-vdW-DF2_zero_point_change_to_the_top_eV": -0.01, "rev-vdW-DF2_prefactor_over_the_top_at_300_°C_per_s": "3.3e+12", "log10_rate_constant_per_s": {"rev-vdW-DF2": [7.6, 8.5, 9.1], "r²SCAN+rVV10": [7.3, 8.2, 8.9], "optB88-vdW": [7.3, 8.2, 8.9], "RPBE": [6.6, 7.7, 8.4], "range": [1.0, 0.8, 0.7], "range_without_RPBE": [0.3, 0.3, 0.2]}}, "backward": {"rev-vdW-DF2_zero_point_change_to_the_top_eV": 0.01, "rev-vdW-DF2_prefactor_over_the_top_at_300_°C_per_s": "1.3e+11", "log10_rate_constant_per_s": {"rev-vdW-DF2": [9.8, 10.0, 10.1], "r²SCAN+rVV10": [8.9, 9.3, 9.5], "optB88-vdW": [9.3, 9.6, 9.8], "RPBE": [6.8, 7.5, 8.0], "range": [3.0, 2.5, 2.1], "range_without_RPBE": [0.9, 0.7, 0.6]}}}, "in_rev-vdW-DF2": {"apart": {"W(CH3)Br*": "W to 4 W; Br to 1 W; C to 1 W; H to 1 W", "W(CH3)*": "W to 4 W", "Br*": "Br to 3 W"}, "along_the_path": {"before": {"eV_against_the_top_on_the_structures_mesh": -0.48, "parting_W1–Br2_Å": 2.53, "bonded": "W to 4 W; Br to 1 W; C to 1 W; H to 1 W"}, "top": {"eV_against_the_top_on_the_structures_mesh": 0.0, "parting_W1–Br2_Å": 3.31, "bonded": "W to 4 W; Br to 3 W; C to 1 W; H to 1 W"}, "after": {"eV_against_the_top_on_the_structures_mesh": -0.04, "parting_W1–Br2_Å": 3.81, "bonded": "W to 4 W; Br to 3 W; C to 1 W; H to 1 W"}}, "at_the_top": {"bonds_to_the_slab_Å": {"W1–W(s)": [2.51, 2.51, 2.82, 2.95], "Br2–W(s)": [2.62, 2.96, 2.97], "C3–W(s)": [2.46], "H5–W(s)": [2.13]}, "own_bonds_Å": {"W1–C3": 2.13, "C3–H4": 1.11, "C3–H5": 1.14, "C3–H6": 1.11}, "bader_charge_e": -0.7, "bader_charges_e": {"W1": 0.25, "Br2": -0.52, "C3": -0.5, "H4": 0.03, "H5": 0.01, "H6": 0.03}, "work_function_eV": {"clean": 5.02, "with_it": 4.28}, "d_band_centre_of_the_bonded_atoms_when_clean_eV": 0.0, "largest_move_of_a_slab_atom_Å": 0.16, "wavenumbers_cm-1": "56i 41 68 99 151 156 172 261 285 445 592 640 1229 1242 1363 2472 2858 2932", "structure_Å": "W1 0.00 0.00 1.95; Br2 2.69 -1.91 2.31; C3 -1.66 1.17 2.59; H4 -2.17 0.41 3.22; H5 -2.51 1.78 2.15; H6 -1.11 1.90 3.22; W(s) 0.84 1.40 0.04; W(s) 1.67 -1.18 0.01; W(s) -1.91 1.35 0.16; W(s) -1.04 -1.26 0.04; W(s) 2.64 -3.80 0.03; W(s) 4.47 -1.22 0.03"}}, "run_times": ["a search for a fragment's poses with the learned potential PET-MAD (70 atoms): 278 s on 16 vCPUs (AMD EPYC).", "a search for a step's saddles with the learned potential PET-MAD (70 atoms): 468 s on 16 vCPUs (Intel Xeon).", "rev-vdW-DF2 search for a saddle and its ends in our DFT code, with the learned potential PET-MAD choosing the steps, 2 runs (70 atoms): 696 to 949 s each on 16 vCPUs (AMD EPYC).", "rev-vdW-DF2 relaxation of a slab in our DFT code (64 atoms): 78 s on 16 vCPUs (Intel Xeon).", "rev-vdW-DF2 single point on a slab in our DFT code, with a search for lower electronic states, 3 runs (64 to 70 atoms): 122 to 641 s each on 16 vCPUs (AMD EPYC, Intel Xeon).", "r²SCAN+rVV10 single point on a slab in our DFT code, with a search for lower electronic states, 2 runs (64 to 70 atoms): 151 to 234 s each on 16 vCPUs (AMD EPYC).", "optB88-vdW single point on a slab in our DFT code, with a search for lower electronic states, 2 runs (64 to 70 atoms): 45 to 115 s each on 16 vCPUs (AMD EPYC).", "RPBE single point on a slab in our DFT code, with a search for lower electronic states, 2 runs (64 to 70 atoms): 29 to 45 s each on 16 vCPUs (AMD EPYC).", "searches for saddles and their ends with a learned potential, and not DFT (70 atoms): 19 s on one shared H100.", "rev-vdW-DF2 force constants of an adsorbate by finite differences in our DFT code (70 atoms): 2,118 s on 16 vCPUs (AMD EPYC)."]}